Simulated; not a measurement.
{"formula": "Sc3ZnGa", "space_group": "Cmcm", "property": "relaxed structure and formation energy", "method": {"name": "r²SCAN", "program": "dft", "known_error": "On alloys and other crystals with few anions or none in our tests, it missed measured formation enthalpies by 0.05 eV per atom and volumes by 1.5% on average. Its competing phases and elements may have used any of our builds. Put on one zero, their energies agreed within 0.13 meV per atom in nine of ten, but about one magnetic run in fifty ended in another state."}, "notes": ["A learned potential took the relaxation's first steps, and DFT finished it. No distortion of lower symmetry was looked for, except any that an order of spins or orbitals brings, so the crystal may be unstable against one.", "The hull is built from a list of measured and predicted phases of these elements, in the same method. Most of those were relaxed by a learned potential and then loosely by DFT, which in a few left the potential's cell as it was.", "In our tests the cohesive energies of 22 transition metals missed by 0.4 eV per atom on average, and a compound carries its elements' errors in proportion.", "The states at the Fermi level are averaged over about 0.1 eV.", "A label such as Sc1 counts that element's sites, in the structure's order.", "The formation energy is relative to hcp Sc (ferromagnetic in r²SCAN, unlike the real metal; the moments lower that metal by about 40 meV per Sc atom), hcp Zn and α-Ga.", "Our list of phases has no other structure of this formula, so none was compared.", "r²SCAN can give a metal moments that are too large, or that the real one lacks, and can choose the wrong order."], "structure": {"cell": {"a": 4.757, "b": 17.533, "c": 4.757}, "sites": [["Sc", "4c", 0, 0.0622, 0.25], ["Sc", "4c", 0, 0.2504, 0.25], ["Sc", "4c", 0, 0.4386, 0.25], ["Zn", "4c", 0, 0.8474, 0.25], ["Ga", "4c", 0, 0.6547, 0.25]], "relaxed_in": "r²SCAN", "before_relaxation": {"source": "a calculated one from the Alexandria database", "space_group": "Cmcm", "cell": {"a": 4.657, "b": 18.552, "c": 4.656}, "sites": [["Sc", "4c", 0, 0.0639, 0.25], ["Sc", "4c", 0, 0.2498, 0.25], ["Sc", "4c", 0, 0.4352, 0.25], ["Zn", "4c", 0, 0.8431, 0.25], ["Ga", "4c", 0, 0.6586, 0.25]]}}, "values": {"formation_energy_eV_per_atom": -0.443, "energy_above_hull_meV_per_atom": 48, "cohesive_energy_eV_per_atom": 3.72, "band_gap_eV": 0.0, "states_at_fermi_level_per_eV_per_atom": 0.58, "unenhanced_sommerfeld_coefficient_mJ_per_K2_per_mol_of_atoms": 1.37, "density_g_per_cm3": 4.52, "volume_Å3_per_atom": 19.84, "magnetic_order": "ferromagnetic", "kind_of_order_is_decided_in_this_method": true, "net_moment_μB_per_formula_unit": 1.73, "dimensions_of_bonding": 3, "is_polar": false, "nearest_neighbours_Å": {"Sc–Zn": 2.86, "Sc–Ga": 2.88}, "neighbours": {"Sc1": "2 Zn at 2.86 Å, 2 Ga at 2.88 Å and 9 Sc at 3.22 to 3.36 Å", "Sc2": "4 Ga (2 at 2.90 and 2 at 2.91 Å), 4 Zn (2 at 2.92 and 2 at 2.93 Å) and 6 Sc (2 at 3.30 and 4 at 3.36 Å)", "Sc3": "2 Zn at 2.87 Å, 2 Ga at 2.89 Å and 9 Sc at 3.21 to 3.36 Å", "Zn": "8 Sc at 2.86 to 2.93 Å", "Ga": "8 Sc at 2.88 to 2.91 Å [cube]"}, "shortest_distances_of_other_pairs_Å": {"Zn–Ga": 3.36}, "lowest_mixture_of_other_formulas": [{"formula": "Sc3Ga2", "space_group": "I4/mcm", "share_of_atoms": 0.5, "formation_energy_eV_per_atom": -0.643, "structure_is_from": "the Materials Project"}, {"formula": "Sc2Zn", "space_group": "Pnma", "share_of_atoms": 0.3, "formation_energy_eV_per_atom": -0.295, "structure_is_from": "OQMD"}, {"formula": "ScZn", "space_group": "Pm-3m", "share_of_atoms": 0.2, "formation_energy_eV_per_atom": -0.407, "structure_is_from": "the Materials Project"}], "energy_above_that_mixture_meV_per_atom": 48}, "run_times": {"relaxation_and_ground_state": ["The learned potential PET-MAD, first guess at the structure, which DFT may not use (10 atoms): 12 s on 4 vCPUs (AMD EPYC).", "r²SCAN single point, 4 runs (10 atoms): from 13 s (216 k-points, light settings) to 77 s (216 k-points, spin-polarised, light settings) on 4 vCPUs (AMD EPYC), summing to 2.5 min.", "r²SCAN single point, 20 runs (spin-polarised): from 11 s (10 atoms, 280 k-points, light settings) to 2.4 min (40 atoms, 140 k-points) on 16 vCPUs (AMD EPYC), summing to 11 min.", "r²SCAN relaxation, 6 runs (spin-polarised): from 34 s (10 atoms, 196 k-points, 6 steps) to 2.9 min (40 atoms, 60 k-points, 7 steps) on 16 vCPUs (AMD EPYC), summing to 7.7 min.", "r²SCAN single point, 3 runs (10 atoms, 216 k-points, spin-polarised, light settings): 2.8 to 3.6 min each on 4 vCPUs (AMD EPYC), summing to 9.4 min.", "r²SCAN single point, 2 runs (20 atoms, spin-polarised, light settings): 47 s (140 k-points) and 52 s (108 k-points) on 16 vCPUs (AMD EPYC).", "r²SCAN single point with band energies (10 atoms, 560 k-points, bands at 202 k-points, spin-polarised): 42 s on 16 vCPUs (AMD EPYC).", "Together these used 6.5 vCPU-hours."]}}